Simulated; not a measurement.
{"formula": "CaZrGeO5", "space_group": "P-1", "property": "point defect", "of": {"defect": "Li on Ca's site"}, "method": {"name": "r²SCAN supercell at one k-point, searched from several starting structures in PBEsol, corrected for its size, and set against HSE06's band edges", "program": "VASP 6.6.1, with our DFT code for the band edges and the permittivity, and pydefect 0.10.1 for the correction", "known_error": "Twenty-four acceptors' levels were 0.26 eV from measured ones on average, and mostly too deep, and localised holes were up to 0.8 eV too deep; formation energies were 0.5 eV off for Schottky and Frenkel pairs, nearly all in halides, and a like calculation of neutral oxygen vacancies was 0.8 eV off."}, "notes": ["Charges from +3 to −1 were calculated, in a supercell of 80 atoms whose images lie 10.5 Å apart. There, at one mean-value k-point, away from Γ, VASP relaxed 15 defect structures with PBEsol, and then, with r²SCAN, the best at each charge that the defect held. A relaxation stops, often at its first step in the second functional, once it is predicted to gain under 4 meV more in the first or 8 meV in the second, and that gain is counted. One that runs out of steps may have up to 50 meV left. The size correction (after Kumagai and Oba) uses a static permittivity of 13 to 20 by axis.", "The remaining notes are on the crystal's structure and ground state.", "The gap in r²SCAN is typically 20 to 30% too narrow, by our tests."], "caution": "Some of these results are doubtful; see the notes after them.", "structure": {"cell": {"a": 5.579, "b": 5.79, "c": 7.469, "alpha": 104.42, "beta": 101.78, "gamma": 107.29}, "sites": [["Ca", "2i", 0.3462, 0.6811, 0.2052], ["Zr", "1a", 0, 0, 0], ["Zr", "1b", 0, 0, 0.5], ["Ge", "2i", 0.3148, 0.6747, 0.7508], ["O", "2i", 0.0734, 0.6627, 0.8728], ["O", "2i", 0.1028, 0.9303, 0.2509], ["O", "2i", 0.2829, 0.3748, 0.6045], ["O", "2i", 0.3112, 0.891, 0.6251], ["O", "2i", 0.3975, 0.2459, 0.0567]], "relaxed_in": "r²SCAN", "starting_structure": "a calculated one from the Materials Project"}, "values": {"host_band_gap_eV": 5.67, "stable_charges": [2, 0, -1], "further_charges_may_be_stable": true, "transition_levels": [{"charges": "+2/0", "above_valence_band_eV": null, "below_conduction_band_eV": null}, {"charges": "0/-1", "above_valence_band_eV": 1.46, "below_conduction_band_eV": 4.21, "kind": "hole localised at the defect"}], "formation_energy_with_fermi_level_at_valence_band_top_eV": {"+2": 0.6, "+1": 1.3, "0": 1.82, "-1": 3.27}, "formation_energy_with_fermi_level_in_mid_gap_eV": 0.44, "growth_for_these_energies": {"favours_the_defect": "most", "chemical_potentials_from_elements_at_0_K_eV": {"Li": -3.03, "Ca": -5.98}, "in_equilibrium_with": ["the phases into which the crystal would decompose, in its place", "O₂ gas at 1000 K and 1 bar", "solid CaGeO₃ from the Materials Project", "solid CaGe₂O₅ from the Materials Project", "solid Li₂GeO₃ from the Materials Project"]}, "unpaired_electrons": {"+2": 1, "0": 1, "-1": 0}, "capture_of_a_carrier": {"charge_before": 0, "captures": "electron", "zero_phonon_line_eV": 4.21, "relaxation_energy_eV": 1.55, "mean_phonon_energy_meV": 54, "huang_rhys_factor": 28.5, "classical_barrier_to_nonradiative_capture_eV": 1.15, "emission_peak_if_radiative_eV": 2.66, "emission_width_at_300_K_eV": 0.77}}, "ground_state": {"method": "r²SCAN", "program": "our DFT code", "energy_above_hull_meV_per_atom": 10, "magnetic_order": "none"}, "notes_on_the_results": {"notes": ["Aligned by the mean electrostatic potential, HSE06's valence-band top lies 0.77 eV below r²SCAN's, and its conduction-band bottom 0.36 eV above r²SCAN's, whose gap is 4.54 eV with the supercell's settings. Unless it is said below, a deep level stays put while those edges move, so its depth changes by that edge's shift.", "The level (+2/0) isn't settled, since if the localised hole comes out too deep, it comes out too near the valence band. The crossing (+2/−1) doesn't depend on that, and lies 0.89 eV above the valence-band top. At the level (0/−1) the hole is localised on a single O (one with 1 Li and 2 Zr neighbours). Its energy is taken from the orbital that it empties, in the distorted cell with that orbital filled, since r²SCAN would spread it out, and moves with the valence-band top from r²SCAN to HSE06.", "At a charge of −1, it has 4 O at 2.02 to 2.25 Å, where Ca had 7 O at 2.27 to 2.69 Å (of which 4 O are now 3.05 to 3.69 Å away), and lies 1.1 Å off the site. At a charge of +2, with one unpaired electron and 88% of the atoms' spin on two O, it has 4 O at 1.96 to 2.25 Å, where Ca had 7 O at 2.27 to 2.69 Å (of which 4 O are now 2.66 to 4.05 Å away), and lies 1.3 Å off the site, and 2 O atoms have moved 0.8 to 1.0 Å off their sites, and two O have formed a bond of 1.36 Å. At a charge of 0 the defect has the localised hole. 81% of its orbital is on one O. The O's 2 bonds to Zr, of 2.02 Å, lengthen by 0.20 Å, and its bond to Li, of 2.02 Å, lengthens by 0.05 Å.", "These energies put the crystal 10 meV per atom above its competing phases of other formulas, which is within the functional's error, so it is taken as level with them, which narrows the chemical potentials' range or fixes them.", "At a charge of 0 the defect can capture an electron from the conduction-band bottom, which frees 4.21 eV. The atoms then move, by 3.0 amu^½ Å in mass-weighted distance, and give 1.55 eV to phonons, so the emission peaks at 2.66 eV. Of that relaxation, 0.40 eV is the correction for the cell's size, mostly for the ions' polarisation beyond it. The motion and its forces are only those within the cell. By the forces that set off that motion, the phonons' mean energy is 54 meV, and so the Huang–Rhys factor is 28. That makes the band 0.68 eV wide at half its height in the cold, and 0.77 eV at 300 K. The two states' parabolas cross 1.1 eV up, which is the classical barrier to capture without light. Any error in HSE06's gap passes into these energies. Stiff modes rule the phonons' mean energy, so the Huang–Rhys factor is a lower bound. The electron is taken from its band's edge, though by this method it first traps itself in this crystal, by 0.39 eV, which would lower the zero-phonon line by as much. In our tests in GaN, this method's emission peaks were 0.15 to 0.9 eV too low.", "By this method a hole also traps itself in the perfect crystal, by 1.11 eV, so no more than the rest of its depth binds it to the defect.", "These numbers aren't settled, and are only for information. Counted from the valence-band top, the runs put the level (+2/0) at 0.61 eV.", "O₂ is taken as no richer than at 1000 K and 1 bar, and all else is at 0 K. With the Fermi level less than 2.39 eV below the conduction-band bottom its energy is below zero, so it would form until it had pushed the Fermi level back.", "Only the nearest neighbours are listed, so longer bonds may be left out. HSE06 often makes so wide a gap too narrow, by a few tenths of an eV or, in the widest, by over 2 eV, so levels may lie further from one edge or both than is given, and one just inside the true gap may be missed. The edges' error also passes into the formation energies of charged states, and of those with a shallow or localised carrier."]}, "run_times": {"this_property": ["Our DFT code, r²SCAN single point (16 atoms, 48 k-points): 13 s on 4 vCPUs (AMD EPYC).", "Our DFT code, HSE06 single point with band energies (16 atoms, 36 k-points, bands at 2 k-points): 76 s on 16 vCPUs (AMD EPYC).", "Our DFT code, r²SCAN single point with band energies (16 atoms, 120 k-points, bands at 4 k-points): 9 s on 16 vCPUs (AMD EPYC).", "Our DFT code, r²SCAN DFPT Γ-point phonons, permittivity and Born charges with their ground state (16 atoms, 48 k-points, further k-points of its own for the field's response): 41 s on 16 vCPUs (AMD EPYC).", "pydefect, finite-size charge corrections, 27 runs: 2 to 5 s each on 4 vCPUs (AMD EPYC), summing to 77 s.", "Its runs, timed or not, include those on the perfect crystal, and any on an element, but not those behind its hull of competing phases."]}}